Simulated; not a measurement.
{"formula": "Cs2AgNbS4", "space_group": "Fddd", "property": "large polarons", "method": {"name": "r²SCAN+rVV10, by Fröhlich's model and Feynman's solution of it, from the band masses, the Born charges and the vibrations at Γ, with the response to a field in r²SCAN", "program": "dft", "known_error": "In our tests on six simple semiconductors and halides, the electrons' coupling lay within 20% of the value that follows from measurements in five (listed by Devreese, arXiv:cond-mat/0004497) and was half of it in CuCl (whose measured phonon we took from memory), and holes, edges of d or f bands and compounds of Pb, Bi or Po weren't tested."}, "notes": ["Masses are in electron masses, at the polar phonons' energy from each band edge, and α is the Fröhlich coupling. The model leaves out short-range forces, which can trap a carrier whatever its α.", "Here k is in the reciprocal vectors of the cell that is given.", "The remaining notes are on the crystal's structure and ground state.", "r²SCAN+rVV10 puts Cu's and Ag's filled d levels too high, so such a compound's gap is typically 0.6 to 1.1 eV too narrow, and can close."], "caution": "Some of these results are doubtful; see the notes after them.", "values": {"electron_frohlich_coupling": 7.69, "electron_polaron_binding_meV": null, "electron_polaron_mass_m_e": null, "hole_frohlich_coupling": 4.55, "hole_polaron_binding_meV": 78, "hole_polaron_mass_m_e": null, "mean_longitudinal_polar_phonon_meV": 16}, "structure": {"origin_choice": 2, "cell": {"a": 5.934, "b": 14.034, "c": 24.375}, "sites": [["Cs", "16g", 0.125, 0.125, 0.4453], ["Ag", "8a", 0.125, 0.125, 0.125], ["Nb", "8b", 0.125, 0.125, 0.625], ["S", "32h", 0.0924, 0.2786, 0.9297]], "relaxed_in": "r²SCAN+rVV10", "starting_structure": "a measured one from the Crystallography Open Database"}, "ground_state": {"method": "r²SCAN+rVV10", "program": "dft", "energy_above_hull_meV_per_atom": 0, "magnetic_order": "none"}, "notes_on_the_results": {"notes": ["ε∞ is 3.93 and ε₀ is 6.41, and 1/ε∞ − 1/ε₀, as a mean over directions, is 0.0991. The longitudinal polar modes that screen most lie between 6 and 55 meV. One mean stands for them only roughly.", "Electrons, at Γ: the conductivity mass is 4.3, and α uses ⟨√m⟩² = 6.0. Summed over the polar modes, α is 7.69, and with a mean phonon of 16 meV the length √(ħ/2mω) is 6.3 Å. The polaron is bound by 148 meV, and its mass is 130. With the band's anisotropy, the coupling adds to the polaron's mass, to first order, as α = 8.64 would in a round band. By direction and band, the masses run from about 2.8 to 13 or more, so one mass stands for them only roughly. The polaron's binding and mass count as no value, since so strongly coupled a carrier may well trap itself and hop, which a large polaron's model doesn't describe.", "Holes, at a point near k = (0.51, 0, 0.05): the conductivity mass is 1.8, and α uses ⟨√m⟩² = 2.1. Summed over the polar modes, α is 4.55, and with a mean phonon of 16 meV the length √(ħ/2mω) is 10.6 Å. The polaron is bound by 78.4 meV, and its mass is 7.6. With the band's anisotropy, the coupling adds to the polaron's mass, to first order, as α = 5.70 would in a round band. By direction and band, the masses run from about 0.78 to 9.9 or more, so one mass stands for them only roughly. The polaron's mass counts as no value, since at so strong a coupling it rises steeply with any error in α, and the carrier may trap itself.", "Each band within 0.12 eV of an edge is calculated out to 0.4 Å⁻¹ from it, and interpolated smoothly between the calculated directions. The conductivity mass is from the carriers' mean squared speed in those bands, by Boltzmann's weights. Their kT is set to two fifths of the phonons' energy, so that a parabolic band's current would be carried at that energy.", "For the coupling and the range of masses, a band is taken as a parabola in each direction, which understates α and the polaron's mass where it flattens further out. Where it doesn't reach the phonons' energy, the parabola is fitted where it comes nearest to that, and is rough. In the coupling, a split-off band counts by its Boltzmann factor at 300 K, or is left out if it's over 0.04 eV away and flat in some direction. A polaron's mass is the conductivity mass times the factor that Feynman's whole solution gives for the ellipsoid that best fits its band.", "The lowest vibration at Γ, at 16 cm⁻¹, is too near zero to tell whether the crystal would distort."]}, "run_times": {"this_property": ["r²SCAN+rVV10 finite-difference Γ-point phonons with their ground state (16 atoms, 40 k-points): 74 s on 16 vCPUs (AMD EPYC).", "r²SCAN DFPT permittivity and Born charges with their ground state (16 atoms, 40 k-points, further k-points of its own for the field's response): 33 s on 16 vCPUs (AMD EPYC).", "r²SCAN+rVV10 single point with band energies, 2 runs (16 atoms, 20 k-points): 10 s (bands at 56 k-points) and 29 s (bands at 197 k-points) on 16 vCPUs (AMD EPYC).", "r²SCAN+rVV10 single point with band energies (16 atoms, 20 k-points, bands at 1 k-point): 14 s on 4 vCPUs (AMD EPYC).", "Together these used 40 vCPU-minutes."]}}